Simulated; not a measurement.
{"formula": "Ba2BiZnO6", "space_group": "Fm-3m", "property": "orbital make-up of the electronic states", "method": {"name": "r²SCAN, with Löwdin's projections of the states", "program": "our DFT code", "known_error": "In our tests on 61 crystals, our DFT code and VASP agreed within 0.05 eV on a centre and 1 point on a share nine times in ten, but another choice of orbitals often changes a share by 10 to 60% of itself, and typically moves a centre by 0.1 eV, or by 0.3 for an early metal's d and 0.7 for a metal's p."}, "notes": ["Our DFT code projects the states on free atoms' orbitals, made orthogonal by Löwdin's method, and our own script averages over energy, so counts and shares are approximate.", "A shell's centre is the mean energy of the middle 80% of its filled states, over all its element's atoms, and its marks are the means around their 10% and 90% points. Its count includes its share of the bonds, so a formally empty shell has one too.", "What a shell has below the lowest energy that is counted, as in the 2s bands of N, O and F, is left out, so its count can be short.", "In our tests against measurement (in arXiv:1505.05245 and arXiv:2007.11150), r²SCAN put the d states of Zn and Cd 1.6 to 3.2 eV too high.", "Densities of states are of both spins, and are converged to about 5%, except beside narrow peaks and in dips. Those at the Fermi level are averaged over about 0.1 eV, so beside a steep edge they take in its tail.", "The rest of the states lies in shells that aren't named, such as most elements' outer s, or in no orbital, as between the atoms. Most metals' empty p shells aren't projected on, so their neighbours' counts and shares take in part of that weight.", "The empty d shell of Ba is projected on for the shares, and not for the counts.", "The d shell of Ba is wide enough to take in part of the neighbours' states, so its weight at the Fermi level can be too high.", "These states are calculated without spin–orbit coupling, which would split Ba 5p and Bi 6p.", "The remaining notes are on the crystal's structure and ground state.", "r²SCAN can give a metal moments that are too large, or that the real one lacks, and can choose the wrong order."], "caution": "The crystal's structure or ground state is in some doubt; see the notes after the results.", "values": {"filled_shells": {"Ba 5p": {"electrons_per_atom": 5.9, "centre_eV": -10.22, "lower_mark_eV": -10.5, "upper_mark_eV": -9.4}, "Bi 6s": {"electrons_per_atom": 0.9, "centre_eV": -8.77, "lower_mark_eV": -9.1, "upper_mark_eV": -6.0}, "Bi 6p": {"electrons_per_atom": 1.1, "centre_eV": -3.84, "lower_mark_eV": -6.1, "upper_mark_eV": -1.5}, "Zn 3d": {"electrons_per_atom": 9.8, "centre_eV": -4.93, "lower_mark_eV": -5.6, "upper_mark_eV": -2.9}, "O 2p": {"electrons_per_atom": 5.1, "centre_eV": -1.59, "lower_mark_eV": -5.0, "upper_mark_eV": -0.4}}, "states_at_the_fermi_level_per_eV_per_atom": 0.53, "mean_states_per_eV_per_atom_in_ranges_from_the_fermi_level": {"−1.5 to 0 eV": 1.3, "−0.3 to 0 eV": 0.88, "0 to 0.3 eV": 0.27, "0 to 1.5 eV": 0.071}, "shares_at_the_fermi_level_percent": {"O 2p": 92, "Zn 3d": 5, "Ba 5d": 1, "the rest": 2}, "states_at_the_fermi_level_per_eV_per_atom_of_its_element": {"Ba 5d": 0.023, "Bi 6s": 0.001, "Bi 6p": 0.014, "Zn 3d": 0.25, "O 2p": 0.82}}, "structure": {"cell": {"a": 8.306}, "sites": [["Ba", "8c", 0.25, 0.25, 0.25], ["Bi", "4a", 0, 0, 0], ["Zn", "4b", 0.5, 0.5, 0.5], ["O", "24e", 0.2522, 0, 0]], "relaxed_in": "r²SCAN", "starting_structure": "a calculated one from the Open Quantum Materials Database"}, "ground_state": {"method": "r²SCAN", "program": "our DFT code", "energy_above_hull_meV_per_atom": 69, "magnetic_order": "ferromagnetic"}, "notes_on_the_results": {"notes": ["Energies are from the Fermi level, and states are counted down to −12 eV, or −17 for Ba 5p, Bi 6s and Zn 3d. A shell may have gaps between its marks, so its centre is a mean and needn't be a level. Weight in a distant band can pull a mark far out, and the centre too.", "Within 1.5 eV of the Fermi level the density of states, per eV and atom and averaged over about 0.1 eV, is highest (1.86) at −1.35 eV. It stays above half of that from −1.68 to −0.18 eV, which reaches beyond those 1.5 eV. Unaveraged, it is under 0.002, as in a gap or a very light band, from about +0.48 to +0.78 eV.", "The remaining notes are on the crystal's structure and ground state.", "The crystal's carriers and moments are those of holes in its anions' p bands. A functional without exact exchange spreads such holes too far, and so can a hybrid on the same symmetric structure. A real crystal would probably trap them, on single anions or in bonds between two, and not be a magnetic metal."]}, "run_times": {"this_property": ["Our DFT code, r²SCAN single point with density of states, 2 runs (10 atoms, 8×8×8 k-mesh, 14×14×14 k-mesh for the density of states, spin-polarised): 17 s each on 16 vCPUs (AMD EPYC).", "Of these, the runs added for the analysis of the shells (methods run: r²SCAN) used 4.5 vCPU-minutes.", "Of these, the runs added for the analysis of the Fermi level (methods run: r²SCAN) used 4.5 vCPU-minutes.", "A calculation may also rest on runs that weren't added for it."]}}